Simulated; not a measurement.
{"formula": "V6Cr5Rh", "space_group": "Immm", "property": "relaxed structure and formation energy", "method": {"name": "r²SCAN", "program": "dft", "known_error": "On magnetic metals in our tests, it missed measured formation enthalpies by 0.08 eV per atom and volumes by 2% on average. Its competing phases and elements may have used any of our builds. Put on one zero, their energies agreed within 0.13 meV per atom in nine of ten, but about one magnetic run in fifty ended in another state."}, "notes": ["A learned potential took the relaxation's first steps, and DFT finished it. No distortion of lower symmetry was looked for, except any that an order of spins or orbitals brings, so the crystal may be unstable against one.", "The hull is built from a list of measured and predicted phases of these elements, in the same method. Most of those were relaxed by a learned potential and then loosely by DFT, which in a few left the potential's cell as it was.", "In our tests the cohesive energies of 22 transition metals missed by 0.4 eV per atom on average, and a compound carries its elements' errors in proportion.", "The states at the Fermi level are averaged over about 0.1 eV.", "A label such as V1 counts that element's sites, in the structure's order.", "The formation energy is relative to bcc V, antiferromagnetic bcc Cr and fcc Rh.", "Our list of phases has no other structure of this formula, so none was compared.", "r²SCAN puts the magnetic metals Cr, Fe and Co too low in energy beside many of their compounds, so one that has been made can seem unstable, most of all where that element is among its competing phases. In our tests, the formation energies of CoSb, Co₂P, Zr₂Co, HfCo₂, FeGe, FeSi and Cr₃Si lay about 0.1 to 0.2 eV per atom above measured ones, but those of Pt's alloys with Cr or Fe (CrPt₃, FePt, FePt₃ and Fe₃Pt) lay about as far below.", "r²SCAN can give a metal moments that are too large, or that the real one lacks, and can choose the wrong order."], "values": {"formation_energy_eV_per_atom": -0.108, "energy_above_hull_meV_per_atom": 29, "cohesive_energy_eV_per_atom": 4.35, "band_gap_eV": 0.0, "states_at_fermi_level_per_eV_per_atom": 0.6, "unenhanced_sommerfeld_coefficient_mJ_per_K2_per_mol_of_atoms": 1.41, "density_g_per_cm3": 7.21, "volume_Å3_per_atom": 12.83, "magnetic_order": "ferrimagnetic", "kind_of_order_is_decided_in_this_method": true, "net_moment_μB_per_formula_unit": 1.89, "dimensions_of_bonding": 3, "is_polar": false, "nearest_neighbours_Å": {"V–Cr": 2.52, "V–Rh": 2.59}, "neighbours": {"V1": "6 Cr (2 at 2.52, 2 at 2.53 and 2 at 2.57 Å), 2 Rh at 2.59 Å and 6 V (1 at 2.87, 4 at 2.97 and 1 at 3.05 Å)", "V2": "7 Cr at 2.52 to 2.57 Å, 1 Rh at 2.59 Å and 6 V at 2.90 to 3.00 Å", "Cr1": "8 V (4 at 2.53 and 4 at 2.56 Å), 4 Cr at 2.95 Å and 2 Rh at 2.96 Å", "Cr2": "8 V (2 at 2.52, 2 at 2.54 and 4 at 2.55 Å) and 6 Cr (4 at 2.95 and 2 at 2.96 Å)", "Cr3": "8 V (2 at 2.52 and 6 at 2.57 Å), 2 Rh at 2.94 Å and 4 Cr (2 at 2.95 and 2 at 2.96 Å)", "Rh": "8 V at 2.59 Å and 6 Cr (4 at 2.94 and 2 at 2.96 Å)"}, "lowest_mixture_of_other_formulas": [{"formula": "V7Rh", "space_group": "I4/mmm", "share_of_atoms": 0.5, "formation_energy_eV_per_atom": -0.214, "structure_is_from": "Alexandria"}, {"formula": "Cr", "share_of_atoms": 0.417}, {"formula": "V3Rh", "space_group": "Pm-3n", "share_of_atoms": 0.083, "formation_energy_eV_per_atom": -0.365, "structure_is_from": "the Materials Project"}], "energy_above_that_mixture_meV_per_atom": 29}, "structure": {"cell": {"a": 4.181, "b": 5.914, "c": 12.458}, "sites": [["V", "4g", 0, 0.2423, 0], ["V", "8l", 0, 0.2534, 0.3308], ["Cr", "2b", 0, 0.5, 0.5], ["Cr", "4i", 0, 0, 0.1665], ["Cr", "4j", 0.5, 0, 0.3338], ["Rh", "2c", 0.5, 0.5, 0]], "relaxed_in": "r²SCAN", "before_relaxation": {"source": "a calculated one from the Alexandria database", "space_group": "Immm", "cell": {"a": 4.145, "b": 5.865, "c": 12.436}, "sites": [["V", "4g", 0, 0.2399, 0], ["V", "8l", 0, 0.2546, 0.33], ["Cr", "2b", 0, 0.5, 0.5], ["Cr", "4i", 0, 0, 0.1669], ["Cr", "4j", 0.5, 0, 0.3336], ["Rh", "2c", 0.5, 0.5, 0]]}}, "run_times": {"relaxation_and_ground_state": ["The learned potential PET-OMat, first guess at the structure, which DFT may not use (12 atoms): 11 s on 4 vCPUs (AMD EPYC).", "r²SCAN single point, 2 runs (12 atoms, spin-polarised): 46 s (64 k-points) and 90 s (192 k-points, light settings) on 4 vCPUs (AMD EPYC).", "r²SCAN relaxation, 4 runs (spin-polarised): from 22 s (12 atoms, 243 k-points, 7 steps) to 64 s (24 atoms, 288 k-points, 4 steps) on 16 vCPUs (AMD EPYC), summing to 2.6 min.", "r²SCAN single point, 43 runs (12 atoms, 192 k-points, light settings): from 9 s to 47 s (spin-polarised) on 4 vCPUs (AMD EPYC), summing to 23 min.", "r²SCAN single point, 48 runs (spin-polarised): from 9 s (12 atoms, 192 k-points, light settings) to 35 s (24 atoms, 288 k-points) on 16 vCPUs, summing to 13 min.", "r²SCAN single point with band energies (12 atoms, 560 k-points, bands at 249 k-points, spin-polarised): 29 s on 16 vCPUs (AMD EPYC).", "Together these used 6.1 vCPU-hours."]}}